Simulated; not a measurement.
{"formula": "C4H8Br2CuN2O4", "space_group": "C2/c", "property": "refractive index and optical absorption", "method": {"name": "r²SCAN+rVV10 by independent particles, moved to HSE06's gap, without excitons, local fields, phonons or spin–orbit coupling", "program": "dft", "known_error": "We have no test on magnets, and in our tests on 54 other crystals with direct gaps over 1.2 eV, it missed the refractive index measured below the gap by 3% on average."}, "notes": ["The onsets share the error of HSE06's gap. In our tests on nine magnetic oxides of copper, HSE06's gap was always wider than the measured one, by 1.4 eV on average.", "The remaining notes are on the crystal's structure and ground state.", "Without a U, the gap in r²SCAN+rVV10 of a compound with moments on an open d shell can be several times too narrow.", "r²SCAN+rVV10 can choose the wrong magnetic order, or give one to a crystal that really has none."], "caution": "Some of these results are doubtful; see the notes after them.", "values": {"refractive_index_at_long_wavelengths": 1.86, "electronic_permittivity": 3.45, "refractive_index_at_589_nm": 1.95, "refractive_index_at_589_nm_by_polarisation": {"at 3° from c": 1.71, "along b": 1.75, "nearly perpendicular to the bc plane": 2.32}, "birefringence_at_long_wavelengths": 0.484, "birefringence_at_589_nm": 0.613, "abbe_number": 9.8, "onset_of_direct_absorption_at_1_per_μm_eV": 3.06, "onset_above_band_gap_eV": 0.08, "onset_of_direct_absorption_at_10_per_μm_eV": 3.08, "direct_absorption_at_589_nm_per_μm": 0, "efficiency_of_an_ideal_solar_cell_0.5_μm_thick_by_direct_absorption_percent": 3.6}, "structure": {"cell": {"a": 17.216, "b": 5.637, "c": 10.611, "beta": 115.74}, "sites": [["N", "8f", 0.0863, 0.0409, 0.5424], ["H", "8f", 0.0505, 0.3445, 0.4185], ["H", "8f", 0.1085, 0.2708, 0.1576], ["H", "8f", 0.2056, 0.3778, 0.6028], ["H", "8f", 0.2294, 0.0375, 0.7702], ["Cu", "4c", 0.25, 0.25, 0], ["C", "8f", 0.0267, 0.1926, 0.4539], ["C", "8f", 0.0593, 0.1518, 0.088], ["O", "8f", 0.1685, 0.079, 0.5844], ["O", "8f", 0.2295, 0.4615, 0.1302], ["Br", "8f", 0.1138, 0.3575, 0.8188]], "relaxed_in": "r²SCAN+rVV10", "starting_structure": "a measured one from the Crystallography Open Database"}, "ground_state": {"method": "r²SCAN+rVV10", "program": "dft", "energy_above_hull_meV_per_atom": 340, "magnetic_order": "antiferromagnetic"}, "notes_on_the_results": {"notes": ["Every transition is moved up by 1.64 eV, which makes the least direct gap 3.02 eV, as in HSE06. The band gap in HSE06 is 2.98 eV, and without phonons nothing is absorbed between the two.", "The transition across r²SCAN+rVV10's least direct gap is forbidden or nearly so: its Kane energy 2|p|²/m is under 0.01 eV. The first transition at that point whose mean Kane energy is 1 eV or more lies 1.34 eV higher. But absorption is strong just above that gap, so the transition across the least direct gap doesn't describe the edge.", "The polarisations' onsets lie close together: their spread, from where one reaches 1 per μm to where all do, is 0.06 eV.", "Up to 10 eV, the mean ε₂, smoothed by 0.1 eV, has peaks of 2.1 at 3.1 eV, 4.5 at 4.6 eV, 1.7 at 6.3 eV and 2.5 at 7.5 eV.", "Sunlight (AM1.5G) offers 2.0 mA/cm² above the band gap of 2.98 eV, of which a film 500 nm thick on a mirror, with no reflection at its front, absorbs 1.5. With only the radiative loss of a perfect absorber with that gap, a film's efficiency would be 3.6%. That is as uncertain as the absorption near the edge.", "The shift exceeds the gap that it corrects, so the strength of the absorption near the edge is uncertain. Where that absorption is strong, the index is uncertain too, even at long wavelengths. In a magnet one shift for all transitions is crude, and those within an ion's own shell, which colour many such crystals, are missing. Local fields, which are strong in a molecule or a molecular ion, would lower the index most along its bonds, and can halve the birefringence, though they hardly changed a carbonate's."]}, "run_times": {"this_property": ["HSE06 single point with band energies (84 atoms, 8 k-points, bands at 4 k-points, spin-polarised): 78 s on 32 vCPUs (AMD EPYC).", "r²SCAN+rVV10 single point with independent-particle optics (84 atoms, 60 k-points, 30-point k-mesh for the optics, 397 bands, k·p interpolation between the k-points, spin-polarised): 3.0 min on 16 vCPUs (AMD EPYC).", "r²SCAN+rVV10 single point with independent-particle optics (84 atoms, 60 k-points, 1 k-point for the optics, 102 empty bands, spin-polarised): 2.8 min on 16 vCPUs (AMD EPYC).", "Together these used 2.2 vCPU-hours."]}}